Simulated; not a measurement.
{"formula": "SeO2", "space_group": "P4_2/mbc", "property": "electronic permittivity and Born charges", "method": {"name": "HSE06 perturbation theory, with the ions held, on the structure from r²SCAN+rVV10", "program": "dft", "known_error": "In our tests of HSE06 on 19 crystals without moments, the electronic permittivity was typically 2% from the measured one, and at worst 35% too low."}, "notes": ["The indices and the reflectance, at normal incidence, hold well below the gap and above the vibrations, and the polarisability is by Clausius and Mossotti's relation. A single permittivity is a mean over directions, and the single index and the reflectance follow from the mean electronic permittivity. The principal indices are listed lowest first, and the birefringence is their spread.", "Tensors have x along a and y in the plane of a and b, and a Born tensor is that of the atom at its site's listed position, with a row for each direction of the field. An element's sites are numbered in the structure's order.", "The structure's stability wasn't tested in HSE06.", "The remaining notes are on the crystal's structure and ground state.", "The gap in r²SCAN+rVV10 is typically 20 to 30% too narrow, by our tests."], "values": {"electronic_permittivity": 3.73, "refractive_index": 1.93, "principal_refractive_indices": [1.857, 1.857, 2.07], "birefringence": 0.213, "reflectance_below_the_gap": 0.101, "electronic_polarisability_Å3_per_formula_unit": 4.94, "electronic_permittivity_tensor": [[3.45, 0, 0], [0, 3.45, 0], [0, 0, 4.28]], "born_charges_e": [{"site": "Se", "mean": 3.62, "tensor": [[3.31, 1.57, 0], [0.47, 3.16, 0], [0, 0, 4.39]]}, {"site": "O1", "mean": -1.84, "tensor": [[-1.28, 0.51, 0.94], [0.51, -1.28, -0.94], [1.18, -1.18, -2.97]]}, {"site": "O2", "mean": -1.78, "tensor": [[-2.94, -0.15, 0], [-0.62, -0.98, 0], [0, 0, -1.42]]}]}, "measured": ["Measured: refractive index 1.76 (at 589 nm).", "Measured: size of the birefringence 0.03 (at 589 nm)."], "structure": {"cell": {"a": 8.283, "c": 5.065}, "sites": [["Se", "8h", 0.1352, 0.207, 0], ["O", "8g", 0.3622, 0.8622, 0.25], ["O", "8h", 0.0586, 0.8278, 0]], "relaxed_in": "r²SCAN+rVV10", "starting_structure": "a calculated one from the Materials Project"}, "ground_state": {"method": "r²SCAN+rVV10", "program": "dft", "energy_above_hull_meV_per_atom": 0, "magnetic_order": "none"}, "notes_on_the_results": {"notes": ["The field's k-mesh was a little too coarse. So the response is corrected by two thirds of the change that r²SCAN shows from that mesh to a converged one, since HSE06's electronic permittivity changed by about that share in our tests. Uncorrected, its mean is 3.71.", "The remaining notes are on the crystal's structure and ground state.", "The crystal's relaxation began in space group Pbam with 24 atoms in the primitive cell, and ended within 0.03 Å of the higher symmetry of space group P4_2/mbc."]}, "run_times": {"this_property": ["HSE06 single point (24 atoms, 12 k-points): 63 s on 16 vCPUs (AMD EPYC).", "HSE06 DFPT permittivity and Born charges with their ground state (24 atoms, 12 k-points): 17 min on 16 vCPUs (AMD EPYC).", "r²SCAN DFPT permittivity and Born charges with their ground state, 2 runs (24 atoms): 97 s (12 k-points) and 4.7 min (24 k-points, 96-point k-mesh for the field's response in a reduced basis) on 16 vCPUs (AMD EPYC).", "Together these used 6.6 vCPU-hours."]}}